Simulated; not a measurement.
{"material": "an amorphous solid of 62.5% Si₃N₄, 37.5% AlN by moles", "nominal_atomic_percent": {"Al": 7.32, "N": 56.1, "Si": 36.59}, "how_its_cells_were_made": "The learned potential PET-MAD-S 1.6 cooled 6 melts of about 98 atoms (starting temperature 3700 to 4100 K) at 80 to 91 K/ps, with its pressure corrected to DFT's, to 45% of their starting temperature, and then to 300 K in a few ps. VASP, in r²SCAN+rVV10 without spin, then relaxed each glass's atoms and volume at 0 K. Springs kept the hot anions from pairing. So fast a quench leaves more disorder than a real glass has, and the composition may really crystallise or unmix.", "cell": "Number 5 of 6. One cell's values scatter about the glass's.", "atoms_in_the_cell": {"Al": 7, "N": 55, "Si": 36}, "structure": {"method": "A learned potential's quench, last relaxed in r²SCAN+rVV10 by our DFT code.", "cubic_cell_side_angstrom": 10.286, "positions_angstrom": {"Al": [[1.75, 6.32, 5.45], [9.78, 10.09, 1.44], [1.45, 8.39, 0.14], [3.51, 8.26, 7.97], [4.52, 6.44, 5.15], [9.01, 8.63, 9.07], [5.06, 5.04, 8.15]], "N": [[9.31, 4.77, 9.17], [5.2, 7.68, 8.84], [5.57, 3.51, 6.8], [7.43, 9.45, 9.42], [8.11, 7.07, 5.18], [0.11, 9.75, 10.02], [2.97, 0.72, 1.38], [6.85, 2.15, 9.27], [8.4, 4.66, 6.66], [0.45, 0.96, 2.49], [2.5, 9.13, 9.18], [9.35, 8.53, 2.36], [5.2, 9.97, 0.02], [2.82, 0.19, 4.05], [5.73, 6.65, 3.75], [2.88, 2.28, 5.88], [5.58, 0.69, 7.76], [8.77, 9.95, 5.6], [6.79, 9.17, 3.76], [8.27, 6.01, 2.63], [8.74, 6.93, 0.03], [4.62, 2.75, 0.55], [1.09, 6.79, 9.52], [0.79, 3.2, 7.57], [0.9, 8.84, 4.95], [3.38, 4.17, 8.04], [0.88, 0.43, 7.15], [7.7, 2.19, 6.41], [0.16, 5.88, 6.87], [6.71, 3.28, 1.77], [7.09, 4.29, 4.35], [3.65, 9.4, 6.47], [7.75, 6.87, 7.95], [2.07, 3.58, 0.21], [5.32, 0.83, 5.07], [0.39, 5.43, 1.41], [3.28, 4.91, 5.2], [5.5, 0.85, 2.39], [6.67, 7.85, 1.31], [3.07, 5.61, 2.37], [4.25, 2.9, 3.52], [9.41, 3.61, 3.01], [6.37, 4.85, 9.52], [4.32, 8.54, 2.21], [6.35, 8.77, 6.41], [1.7, 3.57, 3.02], [1.7, 8.49, 2.22], [2.39, 1.62, 9.07], [7.79, 1.59, 3.78], [2.41, 7.11, 7.02], [9.99, 8.3, 7.52], [5.37, 6.16, 6.7], [3.12, 7.51, 4.43], [0.47, 6.34, 3.95], [0.06, 2.02, 5.06]], "Si": [[8.69, 1.35, 5.27], [3.04, 2.08, 0.31], [7.15, 3.78, 5.96], [1.5, 0.15, 8.8], [9.84, 5.3, 2.89], [8.27, 7.39, 1.62], [3.81, 1.52, 4.59], [7.83, 5.72, 9.24], [2.08, 3.32, 8.75], [10.15, 5.88, 10.19], [6.24, 3.34, 0.07], [6.18, 7.42, 7.45], [1.95, 0.12, 2.59], [0.36, 8.0, 3.45], [9.84, 4.37, 7.56], [5.2, 2.51, 2.15], [10.28, 9.46, 6.31], [0.37, 2.48, 3.38], [3.1, 7.41, 2.72], [6.4, 0.54, 3.75], [6.33, 0.47, 9.3], [6.4, 2.12, 7.54], [2.68, 9.06, 5.12], [5.19, 10.04, 6.41], [0.98, 7.11, 7.83], [3.16, 4.27, 3.61], [5.85, 8.05, 2.8], [4.46, 10.12, 1.48], [7.26, 5.98, 4.02], [6.08, 8.52, 10.09], [1.85, 4.59, 1.56], [8.76, 6.38, 6.6], [7.57, 8.72, 5.23], [7.75, 3.22, 3.13], [1.19, 1.96, 6.38], [3.74, 3.69, 6.44]]}}, "density": {"method": "The volume that VASP's r²SCAN+rVV10 gave after the learned potential's quench.", "known_error": "It was 4% from the measured density (root mean square) in 45 oxide glasses and dense films.", "g_per_cm3": 3.01}, "thermal_conductivity": {"method": "Calculated by the harmonic theory of Allen and Feldman, in r²SCAN+rVV10 without spin, by our plane-wave PAW DFT code. That relaxed the cell's atoms again at its volume, to 0.003 eV/Å, and found its force constants by perturbation theory, at 500 eV and Γ. They were interpolated to 4×4×4 wavevectors, with the long-ranged forces of the Born charges. A mode's diffusivity sums its couplings to the others by the heat flux, and we gave that sum's delta function a Gaussian's standard deviation of 1.9 meV, which is four spacings of the lower half of the modes. The modes have Bose–Einstein statistics, and the structure is frozen at every temperature. Anharmonicity, the long free paths of sound waves, any electrons' heat and a film's interfaces are left out.", "known_error": "It usually reads low, and it failed its check on films. For about 55 bulk oxide glasses at room temperature, it gave a median 0.8 of the measured value, and 0.65 to 1.1 for eight in ten. About a quarter of those were measured as diffusivities, which we multiplied by our own heat capacities. For 19 oxide and nitride films the median was 0.8 too, but that range was 0.5 to 1.6, and it predicted the changes between one laboratory's films no better than assuming none. In–Zn and In–Ga–Zn oxides read 0.45 to 0.75, and no oxide of Hf or Zr could be checked. Other temperatures are nearly unchecked, and the cold values can be much lower still, as Si₃N₄'s was at 100 K.", "cautions": ["Some of these results are doubtful; see the notes after them."], "at_300_k_w_per_m_k": 1.49, "along_x_y_and_z_at_300_k_w_per_m_k": [1.42, 1.46, 1.59], "by_temperature_w_per_m_k": {"100 K": 0.514, "150 K": 0.862, "200 K": 1.13, "250 K": 1.34, "300 K": 1.49, "400 K": 1.69, "500 K": 1.81, "600 K": 1.89}, "notes_on_the_results": {"cautions": ["In this cell, the Bragg reflections are near or over our limit for a glass, so there may be some crystalline order.", "In this cell, halving or doubling the Gaussian changes the value at 100 K by 19%."]}}, "dielectric_response": {"method": "Perturbation theory in r²SCAN+rVV10 by our DFT code, on a shifted 2×2×2 mesh, with the ions' part from the harmonic modes at Γ. One soft mode can dominate that part in a cell.", "known_error": "These weren't themselves checked against measurements. In 356 oxide cells both constants were a median 2% above those of a method in VASP, whose static constant erred by about 25% against measured oxides. That one was 1.6 to 1.8 times too high for five of nine films with much La or Zr, and only 0.4 to 0.6 of the four highest measured constants, those of Nb₂O₅, SrTa₂O₆, LaLuO₃ and a bismuth borate.", "electronic_dielectric_constant": 4.08, "static_dielectric_constant": 8.83, "mean_born_charges_e": {"Al": 2.76, "N": -2.48, "Si": 3.25}}, "run_times": ["r²SCAN+rVV10 relaxation, perturbation theory with a field and Allen–Feldman sums in our DFT code (98 atoms): 341 s on 16 vCPUs (AMD EPYC)."]}